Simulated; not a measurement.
{"formula": "Hf3Rh2C2", "space_group": "I4/mmm", "property": "orbital make-up of the electronic states", "method": {"name": "r²SCAN, with Löwdin's projections of the states", "program": "our DFT code", "known_error": "In our tests on 61 crystals, our DFT code and VASP agreed within 0.05 eV on a centre and 1 point on a share nine times in ten, but another choice of orbitals often changes a share by 10 to 60% of itself, and typically moves a centre by 0.1 eV, or by 0.3 for an early metal's d and 0.7 for a metal's p."}, "notes": ["Our DFT code projects the states on free atoms' orbitals, made orthogonal by Löwdin's method, and our own script averages over energy, so counts and shares are approximate.", "A shell's centre is the mean energy of the middle 80% of its filled states, over all its element's atoms, and its marks are the means around their 10% and 90% points. Its count includes its share of the bonds, so a formally empty shell has one too.", "Energies are from the Fermi level, and states are counted down to −12 eV, or −17 for Hf 5d and C 2p. A shell may have gaps between its marks, so its centre is a mean and needn't be a level. Weight in a distant band can pull a mark far out, and the centre too.", "Densities of states are of both spins, and are converged to about 5%, except beside narrow peaks and in dips. Those at the Fermi level are averaged over about 0.1 eV, so beside a steep edge they take in its tail.", "The rest of the states lies in shells that aren't named, such as most elements' outer s, or in no orbital, as between the atoms. Most metals' empty p shells aren't projected on, so their neighbours' counts and shares take in part of that weight.", "These states are calculated without spin–orbit coupling, which would split Hf 5d."], "structure": {"cell": {"a": 3.255, "c": 18.705}, "sites": [["Hf", "2a", 0, 0, 0], ["Hf", "4e", 0, 0, 0.1897], ["Rh", "4e", 0, 0, 0.4208], ["C", "4e", 0, 0, 0.3085]], "relaxed_in": "r²SCAN", "starting_structure": "a calculated one, made by putting other elements into a structure from the Materials Project or the Crystallography Open Database and relaxing it with the learned potential PET-OMat"}, "values": {"filled_shells": {"Hf 5d": {"electrons_per_atom": 2.8, "centre_eV": -3.28, "lower_mark_eV": null, "upper_mark_eV": -1.2}, "Rh 4d": {"electrons_per_atom": 8.2, "centre_eV": -3.04, "lower_mark_eV": -4.7, "upper_mark_eV": -1.2}, "C 2p": {"electrons_per_atom": 3.3, "centre_eV": -3.31, "lower_mark_eV": -5.5, "upper_mark_eV": -1.0}}, "states_at_the_fermi_level_per_eV_per_atom": 0.19, "mean_states_per_eV_per_atom_in_ranges_from_the_fermi_level": {"−1.5 to 0 eV": 0.48, "−0.3 to 0 eV": 0.18, "0 to 0.3 eV": 0.23, "0 to 1.5 eV": 0.32}, "shares_at_the_fermi_level_percent": {"Hf 5d": 40, "Rh 4d": 32, "C 2p": 18, "the rest": 10}, "states_at_the_fermi_level_per_eV_per_atom_of_its_element": {"Hf 5d": 0.18, "Rh 4d": 0.21, "C 2p": 0.12}}, "ground_state": {"method": "r²SCAN", "program": "our DFT code", "energy_above_hull_meV_per_atom": 34, "magnetic_order": "none"}, "notes_on_the_results": {"notes": ["Part of Hf 5d lies far down, among the s bands, which pull its lower mark down to −8.1 eV, so that isn't given as a value.", "Within 1.5 eV of the Fermi level the density of states, per eV and atom and averaged over about 0.1 eV, is highest (1.06) at the lower end of that range. Within 1.5 eV of the Fermi level it is lowest (0.15) at −0.10 eV."]}, "run_times": {"this_property": ["Our DFT code, r²SCAN single point with density of states (7 atoms, 11×11×11 k-mesh, 20×20×20 k-mesh for the density of states): 27 s on 16 vCPUs (AMD EPYC)."]}}